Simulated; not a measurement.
{"formula": "AgScP2Se6", "space_group": "P-31c", "property": "Seebeck coefficient against doping and temperature", "of": {"carriers": "holes"}, "method": {"name": "Boltzmann equation at a constant relaxation time, on HSE06's bands with spin–orbit coupling, as our own script fitted them to its levels and r²SCAN's", "program": "The DFT code and BoltzTraP2 26.3.1", "known_error": "In our only tests with gaps over 1 eV in r²SCAN, on three oxides and TiCoSb, whose gaps reach 2.2 eV, it fell short of all 14 measured coefficients, typically by a third. Our checks add no k-points between the lines that a note describes, so a value can occasionally be off by several times what they show, above all where many bands cross near an edge, as in a supercell."}, "notes": ["Each mass is that of one parabolic band with as many holes and the same conductivity or Seebeck coefficient.", "The values without an axis are for grains of all orientations side by side.", "While one sign of carrier conducts, the coefficient depends on how the relaxation time changes with energy, and not on its length. The second set of values has scattering in proportion to the density of states, which in doped crystals missed measurements by more, nearly always falling short, and sometimes had the wrong sign.", "Doping only moves the Fermi level in the static crystal's bands, which is crude at 10²¹ per cm³. Phonon drag and polarons are left out, and whether the crystal can be so doped or so heated isn't calculated.", "The remaining notes are on the crystal's structure and ground state.", "r²SCAN+rVV10 puts Cu's and Ag's filled d levels too high, so such a compound's gap is typically 0.6 to 1.1 eV too narrow, and can close."], "caution": "Some of these results are doubtful; see the notes after them.", "values": {"net_doping_per_cm3": [1e+18, 1e+19, 1e+20, 1e+21], "seebeck_coefficient_microvolt_per_K": {"300 K": [679, 481, 285, 102], "600 K": [754, 556, 358, 166], "900 K": [796, 597, 399, 204]}, "seebeck_coefficient_with_scattering_by_density_of_states_microvolt_per_K": {"300 K": [619, 421, 227, 66], "600 K": [719, 521, 324, 143], "900 K": [779, 580, 383, 196]}, "seebeck_coefficient_by_axis_microvolt_per_K": {"a": {"300 K": [674, 475, 279, 96], "600 K": [755, 557, 359, 170], "900 K": [803, 604, 406, 214]}, "c": {"300 K": [689, 490, 295, 111], "600 K": [752, 554, 356, 159], "900 K": [783, 585, 386, 188]}}, "conductivity_over_relaxation_time_1e18_per_ohm_m_s": {"300 K": [0.016, 0.16, 1.6, 12], "600 K": [0.01, 0.1, 1.0, 8.5], "900 K": [0.0079, 0.079, 0.78, 7.1]}, "conductivity_over_relaxation_time_by_axis_1e18_per_ohm_m_s": {"a": {"300 K": [0.015, 0.15, 1.5, 11], "600 K": [0.0094, 0.094, 0.92, 7.8], "900 K": [0.0074, 0.074, 0.73, 6.7]}, "c": {"300 K": [0.018, 0.18, 1.8, 14], "600 K": [0.012, 0.12, 1.2, 10], "900 K": [0.0089, 0.089, 0.88, 7.9]}}, "fermi_level_below_the_valence_band_top_eV": {"300 K": [-0.15, -0.09, -0.03, 0.05], "600 K": [-0.35, -0.24, -0.12, 0.02], "900 K": [-0.58, -0.4, -0.22, -0.03]}, "conductivity_mass_in_electron_masses": {"300 K": [1.7, 1.7, 1.8, 2.4], "600 K": [2.8, 2.8, 2.8, 3.3], "900 K": [3.6, 3.6, 3.6, 4.0]}, "seebeck_mass_in_electron_masses": {"300 K": [4.2, 4.2, 4.2, 3.7], "600 K": [3.8, 3.8, 3.7, 3.5], "900 K": [3.5, 3.5, 3.4, 3.3]}, "highest_power_factor_over_relaxation_time_1e10_W_per_m_K2_s": {"300 K": 17, "600 K": 24, "900 K": 30}, "doping_at_that_power_factor_per_cm3": {"300 K": 4e+20, "600 K": 8e+20, "900 K": 1e+21}, "seebeck_coefficient_at_that_power_factor_microvolt_per_K": {"300 K": 182, "600 K": 187, "900 K": 204}, "gap_of_these_bands_eV": 2.36}, "structure": {"cell": {"a": 6.465, "c": 13.42}, "sites": [["Ag", "2c", "1/3", "2/3", 0.25], ["Sc", "2a", 0, 0, 0.25], ["P", "4f", "1/3", "2/3", 0.6668], ["Se", "12i", 0.0212, 0.3308, 0.6194]], "relaxed_in": "r²SCAN+rVV10", "starting_structure": "a calculated one from the Materials Project"}, "ground_state": {"method": "r²SCAN+rVV10", "program": "dft", "energy_above_hull_meV_per_atom": 0, "magnetic_order": "none"}, "notes_on_the_results": {"notes": ["The bands are r²SCAN's, corrected by a fit to HSE06's own levels at 34 k-points. Near the edges the fit misses a point that is left out of it by about 4 meV, on average.", "The bands have a gap of 2.36 eV, against a gap of 1.73 eV in r²SCAN with spin–orbit coupling.", "The sums count the calculated bands' states within 1.2 eV of the band edges, with BoltzTraP2's limit on the Fermi function's argument (fd._FD_XMAX) set to 60. For the second set, our script finds the mean squared velocity at each energy in bins of 0.005 meV, on up to eight randomly shifted k-meshes.", "BoltzTraP2 interpolated the bands from 193 k-points that symmetry leaves distinct, and misses further points near the edges by about 2 meV. The crystal's lattice planes lie up to 13.4 Å apart, so each k-point near a band edge was put on a line of 12 across the zone, at right angles to those planes. As a check, the sums were repeated with lines of half as many, and with a Fourier series that is smoother from one line to the next, each time with other random shifts. That changes the given tables of Seebeck coefficients and conductivities by 2% or less, with a coefficient's size taken as at least 86 μV/K and at most 500.", "The highest power factor is sought among the dopings of 10¹⁷ to 10²¹ per cm³ that give the coefficient the carriers' own sign, and leave the Fermi level within 0.5 eV of the gap. At 900 K it is still rising at one of those limits."]}, "run_times": {"this_property": ["r²SCAN single point, 2 runs (20 atoms): 22 s (32 k-points) and 36 s (108 k-points) on 4 vCPUs (AMD EPYC).", "r²SCAN single point with band energies, 3 runs (20 atoms, 32 k-points): from 12 s (bands at 40 k-points) to 18 s (bands at 45 k-points) on 16 vCPUs (AMD EPYC), summing to 43 s.", "r²SCAN+SOC single point with band energies, 7 runs (20 atoms, 32 k-points): from 19 s (bands at 3 k-points) to 83 s (bands at 55 k-points) on 16 vCPUs, summing to 6.0 min.", "Gaussian-process model of a hybrid's correction to the bands, 3 runs: 1 to 2 s each on 4 vCPUs (Intel Xeon), summing to 4 s.", "HSE06+SOC single point with band energies, 5 runs (20 atoms, 12 k-points, bands at 6 k-points, light settings): 2.0 to 2.7 min each on 32 vCPUs (AMD EPYC), summing to 11 min.", "BoltzTraP2, band interpolation and Boltzmann transport, 3 runs (20 atoms, 19 bands): from 21 s to 27 s (both of those: 193 irreducible k-points) on 4 vCPUs (Intel Xeon), summing to 73 s.", "Together these used 7.9 vCPU-hours."]}}